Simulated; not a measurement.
{"formula": "BiTeSe4", "space_group": "P2/m", "property": "optical response and colour of a metal", "method": {"name": "r²SCAN+rVV10", "program": "dft", "known_error": "In our tests on 21 metals, its reflectance near 633 nm missed the measured one by 4 percentage points in the median, but by 19 to 28 in copper, TiN and AuAl₂, and in an earlier test by 38 in VN."}, "notes": ["The spectrum is that of independent particles, without local fields or spin–orbit coupling. The free electrons' damping isn't calculated, but taken as 0.1 eV. The transitions between bands are smeared by 0.1 eV, and their lifetimes, which would smooth peaks and dips, are left out.", "A reflectance is a flat surface's at normal incidence, and the colour is that of its mirror reflection in daylight. They and ε are means over polarisations. The film is free-standing and has that mean ε, and the sunlight is AM1.5G. The sphere is far smaller than the wavelength, and a value for a range is a mean over photon energy.", "Local fields would change ε most for light polarised perpendicular to its layers.", "The lowest plasmon is taken as the first energy at which ε₁ rises through zero with an ε₂ under 2, or under 5 if that zero is sharp. The strongest peak of energy loss can lie far higher."], "structure": {"cell": {"a": 6.545, "b": 3.935, "c": 6.879, "beta": 110.63}, "sites": [["Bi", "1a", 0, 0, 0], ["Te", "1f", 0, 0.5, 0.5], ["Se", "2m", 0.2764, 0, 0.749], ["Se", "2n", 0.2802, 0.5, 0.2722]], "relaxed_in": "r²SCAN+rVV10", "starting_structure": "a calculated one from the Alexandria database"}, "values": {"unscreened_plasma_energy_of_free_electrons_eV": 2.89, "least_unscreened_plasma_energy_over_polarisations_eV": 2.74, "polarisation_of_plasmon_and_onset": "in the direction in which the crystal conducts best", "lowest_plasmon_eV": 7.6, "interband_onset_eV": null, "reflectance_percent": {"450 nm": 49, "550 nm": 51, "633 nm": 47, "650 nm": 46}, "permittivity_at_633_nm": {"ε1": 23, "ε2": 14}, "interband_ε2": {"0.5 eV": 11, "0.75 eV": 7.1, "1 eV": 5.1, "1.25 eV": 4.3, "1.5 eV": 4.9, "2 eV": 15, "3 eV": 23, "5 eV": 6.8}, "colour_CIELAB": {"L*": 76, "a*": -3, "b*": 0, "C*": 3}, "sunlight_absorbed_by_an_opaque_piece_percent": 56, "daylight_through_a_10_nm_film_percent": 19, "width_of_hyperbolic_range_eV": 0.0, "absorption_of_a_small_sphere_in_water_um2_per_um3": {"400 to 700 nm": 7.3, "700 to 1350 nm": 3.1}, "mean_interband_ε2_from_800_to_2500_nm": 5.8}, "ground_state": {"method": "r²SCAN+rVV10", "program": "dft", "energy_above_hull_meV_per_atom": 96, "magnetic_order": "none"}, "notes_on_the_results": {"notes": ["The free electrons' plasma energy is 2.89 eV (3.1 at 19° from a, 2.8 at 40° from c and 2.7 along b). The plasmon is given for light polarised in the direction in which the crystal conducts best. That polarisation's ε₁ first rises through zero at 0.76 eV, but with an ε₂ of 8.1 that is too damped to count as a plasmon. The lowest zero that is sharp, or has little loss, is the plasmon at 7.60 eV.", "Up to 8 eV, the mean ε₂ of the transitions between bands has local peaks of 24 at 2.4 eV, 24 at 3.2 eV and 4.2 at 6.4 eV. For light polarised in the direction in which the crystal conducts best, the ε₂ of the transitions between bands is already over 1 at 0.3 eV, the lowest energy that is looked at, so no onset is given. A clear window, in which it stays under 1 just above the plasmon, is looked for only where the plasmon lies under 5 eV.", "At 633 nm, depending on the polarisation, the reflectance runs from 45 to 49%, a contrast of 4 points.", "Between 0.5 and 5 eV, a small sphere of it in water absorbs with its most prominent peak at 0.70 eV, where its cross-section for each volume is 8.5 μm² per μm³ and ε is −2.8 + 6.2i for the polarisation that absorbs most. By 5 eV that cross-section has risen further, to 60. The sphere's plasmon needs ε₁ near −3.5 and a small ε₂.", "From 3.30 eV to 3.55 eV, ε₁ is negative for one polarisation and positive for another, and that is the widest of several such stretches. But to count as hyperbolic it has to be larger in size than ε₂ in both, and no such range is 0.05 eV wide. Within that stretch it comes nearest at 3.50 eV, where ε is −2.3 + 27i nearly perpendicular to the ab plane and 1.5 + 21i along b."]}, "run_times": {"this_property": ["r²SCAN+rVV10 single point with independent-particle optics (6 atoms, 378 k-points, 46 empty bands): 9.5 min on 4 vCPUs (AMD EPYC)."]}}